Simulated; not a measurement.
{"formula": "TaV2W3", "space_group": "P4/mmm", "property": "Bader charges", "method": {"name": "r²SCAN, with Bader's analysis of the density", "program": "our DFT code", "known_error": "In our tests on over 100 crystals, our DFT code's and VASP's mean charges of an element differed by 0.01 e in the median, and by about 0.3 e at most, in perchlorates, where our DFT code's match a calculation with all the electrons."}, "notes": ["A Bader charge is not an oxidation state: in a salt it's usually smaller, and in an alloy it also counts how the atoms share the space.", "Our own script averages the atoms' charges, and gives any maximum of the density on a bond between two like atoms of a non-metal or metalloid to those atoms.", "Electrons between the atoms, as in an electride, count as an atom's unless the density has a maximum there.", "The values leave out spin–orbit coupling."], "structure": {"cell": {"a": 3.122, "c": 9.381}, "sites": [["Ta", "1a", 0, 0, 0], ["V", "2g", 0, 0, 0.3373], ["W", "1d", 0.5, 0.5, 0.5], ["W", "2h", 0.5, 0.5, 0.1783]], "relaxed_in": "r²SCAN", "starting_structure": "a calculated one from the Alexandria database"}, "values": {"mean_charges_e": {"Ta": 0.64, "V": 0.75, "W": -0.72}, "mean_basin_volumes_Å3": {"Ta": 14.4, "V": 10.3, "W": 18.8}}, "ground_state": {"method": "r²SCAN", "program": "our DFT code", "energy_above_hull_meV_per_atom": 67, "magnetic_order": "none"}, "run_times": {"this_property": ["Our DFT code, r²SCAN single point with Bader charges (6 atoms, 968 k-points): 17 s on 4 vCPUs (AMD EPYC)."]}}